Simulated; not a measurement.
{"formula": "Cs2CdP2O7", "space_group": "Pnma", "property": "infrared spectrum", "method": {"name": "r²SCAN, from the harmonic vibrations at Γ and the Born charges", "program": "dft", "known_error": "In our tests of r²SCAN on 200 measured infrared and Raman lines of 41 crystals, half of the frequencies were within 1.6% and nine in ten within 7%, soft ones worst, but no intensity was compared with a measurement."}, "notes": ["By symmetry, the optical modes are 22Ag + 14B1g + 22B2g + 14B3g, seen in Raman spectra alone; 21B1u + 13B2u + 21B3u, seen in infrared spectra alone; and 14Au, seen in neither.", "Only a few kinds of bond are examined in naming a mode's motion, so it may also stretch others.", "The lines are at their harmonic, transverse frequencies. Stability away from Γ wasn't calculated. Intensities are areas, averaged over directions and for a mole of the formula as it's written. A relative one has the largest as 100, and is null where symmetry forbids the line. Brackets give the direction of the field that is absorbed. Only the main shares of the kinetic energy are given.", "The remaining notes are on the crystal's structure and ground state.", "The gap in r²SCAN is typically 20 to 30% too narrow, by our tests."], "caution": "Some of these results are doubtful; see the notes after them.", "structure": {"cell": {"a": 16.369, "b": 5.532, "c": 10.029}, "sites": [["Cs", "4c", 0.0777, 0.25, 0.1468], ["Cs", "4c", 0.3926, 0.25, 0.0331], ["Cd", "4c", 0.3094, 0.25, 0.3911], ["P", "4c", 0.0893, 0.25, 0.7659], ["P", "4c", 0.2679, 0.25, 0.7331], ["O", "4c", 0.024, 0.25, 0.6604], ["O", "4c", 0.1748, 0.25, 0.6775], ["O", "4c", 0.3204, 0.25, 0.6082], ["O", "8d", 0.0916, 0.021, 0.8502], ["O", "8d", 0.2196, 0.5219, 0.3157]], "relaxed_in": "r²SCAN", "starting_structure": "a calculated one from the Materials Project"}, "values": {"infrared_active_lines": 55, "strongest_line_cm-1": 1089, "its_intensity_km_per_mol": 1824, "total_intensity_km_per_mol": 6206, "highest_polar_longitudinal_frequency_cm-1": 1204, "lines": [{"frequency_cm-1": 7, "symmetry": "Au", "relative_intensity": null, "raman_active": false, "kinetic_energy": "O 69%, Cs 30%"}, {"frequency_cm-1": 14, "symmetry": "B3g", "relative_intensity": null, "raman_active": true, "kinetic_energy": "O 42%, Cs 37%"}, {"frequency_cm-1": 25, "symmetry": "B2u (∥ b)", "relative_intensity": 0, "raman_active": false, "kinetic_energy": "O 65%, Cs 35%"}, {"frequency_cm-1": 31, "symmetry": "Ag", "relative_intensity": null, "raman_active": true, "kinetic_energy": "Cs 39%, Cd 29%, O 20%"}, {"frequency_cm-1": 33, "symmetry": "B1g", "relative_intensity": null, "raman_active": true, "kinetic_energy": "O 78%, Cs 19%", "motion": "bends P₂O₇ groups"}, {"frequency_cm-1": 36, "symmetry": "Ag", "relative_intensity": null, "raman_active": true, "kinetic_energy": "Cs 48%, Cd 22%, O 19%"}, {"frequency_cm-1": 38, "symmetry": "B3u (∥ a)", "relative_intensity": 0, "raman_active": false, "kinetic_energy": "Cs 70%, O 16%"}, {"frequency_cm-1": 40, "symmetry": "Au", "relative_intensity": null, "raman_active": false, "kinetic_energy": "Cs 81%"}, {"frequency_cm-1": 46, "symmetry": "B1g", "relative_intensity": null, "raman_active": true, "kinetic_energy": "Cs 64%, O 20%"}, {"frequency_cm-1": 46, "symmetry": "B3g", "relative_intensity": null, "raman_active": true, "kinetic_energy": "O 53%, Cs 28%"}, {"frequency_cm-1": 49, "symmetry": "B2g", "relative_intensity": null, "raman_active": true, "kinetic_energy": "Cs 81%"}, {"frequency_cm-1": 52, "symmetry": "B1g", "relative_intensity": null, "raman_active": true, "kinetic_energy": "Cs 59%, O 30%"}, {"frequency_cm-1": 54, "symmetry": "Ag", "relative_intensity": null, "raman_active": true, "kinetic_energy": "Cs 97%"}, {"frequency_cm-1": 54, "symmetry": "B2g", "relative_intensity": null, "raman_active": true, "kinetic_energy": "Cs 56%, Cd 19%, O 16%"}, {"frequency_cm-1": 55, "symmetry": "B1u (∥ c)", "relative_intensity": 0, "raman_active": false, "kinetic_energy": "Cs 90%"}, {"frequency_cm-1": 56, "symmetry": "B3u (∥ a)", "relative_intensity": 0, "raman_active": false, "kinetic_energy": "Cs 92%"}, {"frequency_cm-1": 56, "symmetry": "B3g", "relative_intensity": null, "raman_active": true, "kinetic_energy": "Cs 49%, O 46%"}, {"frequency_cm-1": 57, "symmetry": "B1u (∥ c)", "relative_intensity": 0, "raman_active": false, "kinetic_energy": "Cs 74%"}, {"frequency_cm-1": 57, "symmetry": "Au", "relative_intensity": null, "raman_active": false, "kinetic_energy": "Cd 43%, O 42%"}, {"frequency_cm-1": 59, "symmetry": "B2u (∥ b)", "relative_intensity": 0, "raman_active": false, "kinetic_energy": "O 77%, Cs 22%", "motion": "turns P₂O₇ groups"}, {"frequency_cm-1": 60, "symmetry": "Au", "relative_intensity": null, "raman_active": false, "kinetic_energy": "Cs 67%, O 33%"}, {"frequency_cm-1": 61, "symmetry": "B1g", "relative_intensity": null, "raman_active": true, "kinetic_energy": "Cs 42%, Cd 30%, O 24%"}, {"frequency_cm-1": 62, "symmetry": "B3g", "relative_intensity": null, "raman_active": true, "kinetic_energy": "O 74%, Cs 24%", "motion": "turns P₂O₇ groups"}, {"frequency_cm-1": 63, "symmetry": "B2g", "relative_intensity": null, "raman_active": true, "kinetic_energy": "Cs 74%, Cd 15%"}, {"frequency_cm-1": 63, "symmetry": "B2u (∥ b)", "relative_intensity": 0, "raman_active": false, "kinetic_energy": "O 53%, Cs 44%"}, {"frequency_cm-1": 65, "symmetry": "B3u (∥ a)", "relative_intensity": 0, "raman_active": false, "kinetic_energy": "Cs 77%"}, {"frequency_cm-1": 66, "symmetry": "B1u (∥ c)", "relative_intensity": 0, "raman_active": false, "kinetic_energy": "Cs 55%, Cd 23%"}, {"frequency_cm-1": 67, "symmetry": "B2g", "relative_intensity": null, "raman_active": true, "kinetic_energy": "Cs 92%"}, {"frequency_cm-1": 68, "symmetry": "Ag", "relative_intensity": null, "raman_active": true, "kinetic_energy": "Cs 91%"}, {"frequency_cm-1": 69, "symmetry": "B3g", "relative_intensity": null, "raman_active": true, "kinetic_energy": "Cs 59%, Cd 18%, O 16%"}, {"frequency_cm-1": 70, "symmetry": "B2u (∥ b)", "relative_intensity": 1, "raman_active": false, "kinetic_energy": "Cs 49%, Cd 29%, O 17%"}, {"frequency_cm-1": 73, "symmetry": "B2g", "relative_intensity": null, "raman_active": true, "kinetic_energy": "Cs 62%, Cd 27%"}, {"frequency_cm-1": 74, "symmetry": "B1u (∥ c)", "relative_intensity": 0, "raman_active": false, "kinetic_energy": "Cs 75%"}, {"frequency_cm-1": 76, "symmetry": "Ag", "relative_intensity": null, "raman_active": true, "kinetic_energy": "Cs 66%, Cd 18%"}, {"frequency_cm-1": 80, "symmetry": "B3u (∥ a)", "relative_intensity": 3, "raman_active": false, "kinetic_energy": "Cs 57%, O 21%"}, {"frequency_cm-1": 87, "symmetry": "B1u (∥ c)", "relative_intensity": 1, "raman_active": false, "kinetic_energy": "O 47%, Cd 22%, P 19%"}, {"frequency_cm-1": 90, "symmetry": "B1g", "relative_intensity": null, "raman_active": true, "kinetic_energy": "O 80%", "motion": "turns P₂O₇ groups"}, {"frequency_cm-1": 90, "symmetry": "Au", "relative_intensity": null, "raman_active": false, "kinetic_energy": "O 78%", "motion": "turns P₂O₇ groups"}, {"frequency_cm-1": 90, "symmetry": "Ag", "relative_intensity": null, "raman_active": true, "kinetic_energy": "Cs 43%, O 30%"}, {"frequency_cm-1": 94, "symmetry": "B2g", "relative_intensity": null, "raman_active": true, "kinetic_energy": "O 40%, Cs 29%, P 17%"}, {"frequency_cm-1": 95, "symmetry": "B3u (∥ a)", "relative_intensity": 0, "raman_active": false, "kinetic_energy": "Cs 49%, O 24%, Cd 19%"}, {"frequency_cm-1": 98, "symmetry": "Ag", "relative_intensity": null, "raman_active": true, "kinetic_energy": "O 40%, Cd 32%, P 15%"}, {"frequency_cm-1": 100, "symmetry": "B1u (∥ c)", "relative_intensity": 2, "raman_active": false, "kinetic_energy": "Cs 42%, Cd 28%, O 21%"}, {"frequency_cm-1": 130, "symmetry": "B3u (∥ a)", "relative_intensity": 0, "raman_active": false, "kinetic_energy": "Cd 41%, O 35%, P 19%"}, {"frequency_cm-1": 134, "symmetry": "Au", "relative_intensity": null, "raman_active": false, "kinetic_energy": "O 64%, Cd 22%"}, {"frequency_cm-1": 135, "symmetry": "B1g", "relative_intensity": null, "raman_active": true, "kinetic_energy": "O 62%, Cd 23%"}, {"frequency_cm-1": 136, "symmetry": "B2u (∥ b)", "relative_intensity": 7, "raman_active": false, "kinetic_energy": "O 62%, Cd 26%"}, {"frequency_cm-1": 136, "symmetry": "B3g", "relative_intensity": null, "raman_active": true, "kinetic_energy": "O 61%, Cd 27%"}, {"frequency_cm-1": 139, "symmetry": "B2g", "relative_intensity": null, "raman_active": true, "kinetic_energy": "Cd 40%, O 35%, P 20%"}, {"frequency_cm-1": 143, "symmetry": "Au", "relative_intensity": null, "raman_active": false, "kinetic_energy": "O 73%, P 19%", "motion": "turns P₂O₇ groups"}, {"frequency_cm-1": 144, "symmetry": "B3g", "relative_intensity": null, "raman_active": true, "kinetic_energy": "O 77%, P 22%", "motion": "turns P₂O₇ groups"}, {"frequency_cm-1": 144, "symmetry": "B2u (∥ b)", "relative_intensity": 0, "raman_active": false, "kinetic_energy": "O 77%, P 22%", "motion": "turns P₂O₇ groups"}, {"frequency_cm-1": 145, "symmetry": "B1g", "relative_intensity": null, "raman_active": true, "kinetic_energy": "O 74%, P 20%", "motion": "turns P₂O₇ groups"}, {"frequency_cm-1": 152, "symmetry": "Ag", "relative_intensity": null, "raman_active": true, "kinetic_energy": "O 41%, Cd 37%, P 21%"}, {"frequency_cm-1": 155, "symmetry": "B1u (∥ c)", "relative_intensity": 4, "raman_active": false, "kinetic_energy": "O 44%, Cd 32%, P 23%"}, {"frequency_cm-1": 165, "symmetry": "B3u (∥ a)", "relative_intensity": 0, "raman_active": false, "kinetic_energy": "Cd 50%, O 33%, P 16%"}, {"frequency_cm-1": 167, "symmetry": "B2g", "relative_intensity": null, "raman_active": true, "kinetic_energy": "O 41%, Cd 39%, P 19%"}, {"frequency_cm-1": 196, "symmetry": "B3u (∥ a)", "relative_intensity": 3, "raman_active": false, "kinetic_energy": "O 52%, Cd 29%, P 19%"}, {"frequency_cm-1": 203, "symmetry": "B2g", "relative_intensity": null, "raman_active": true, "kinetic_energy": "O 48%, Cd 30%, P 22%"}, {"frequency_cm-1": 209, "symmetry": "Ag", "relative_intensity": null, "raman_active": true, "kinetic_energy": "O 58%, Cd 23%, P 18%"}, {"frequency_cm-1": 211, "symmetry": "B1u (∥ c)", "relative_intensity": 0, "raman_active": false, "kinetic_energy": "O 57%, Cd 22%, P 19%"}, {"frequency_cm-1": 231, "symmetry": "B2u (∥ b)", "relative_intensity": 10, "raman_active": false, "kinetic_energy": "O 78%, Cd 20%", "motion": "bends P₂O₇ groups"}, {"frequency_cm-1": 233, "symmetry": "B3g", "relative_intensity": null, "raman_active": true, "kinetic_energy": "O 79%, Cd 20%", "motion": "bends P₂O₇ groups"}, {"frequency_cm-1": 237, "symmetry": "Au", "relative_intensity": null, "raman_active": false, "kinetic_energy": "O 80%, Cd 18%", "motion": "bends P₂O₇ groups"}, {"frequency_cm-1": 237, "symmetry": "B1g", "relative_intensity": null, "raman_active": true, "kinetic_energy": "O 80%, Cd 18%", "motion": "bends P₂O₇ groups"}, {"frequency_cm-1": 260, "symmetry": "B1u (∥ c)", "relative_intensity": 5, "raman_active": false, "kinetic_energy": "O 80%", "motion": "bends P₂O₇ groups"}, {"frequency_cm-1": 262, "symmetry": "Ag", "relative_intensity": null, "raman_active": true, "kinetic_energy": "O 81%", "motion": "bends P₂O₇ groups"}, {"frequency_cm-1": 271, "symmetry": "B2g", "relative_intensity": null, "raman_active": true, "kinetic_energy": "O 86%", "motion": "bends P₂O₇ groups"}, {"frequency_cm-1": 273, "symmetry": "B3u (∥ a)", "relative_intensity": 0, "raman_active": false, "kinetic_energy": "O 86%", "motion": "bends P₂O₇ groups"}, {"frequency_cm-1": 314, "symmetry": "Ag", "relative_intensity": null, "raman_active": true, "kinetic_energy": "O 86%", "motion": "bends P₂O₇ groups"}, {"frequency_cm-1": 316, "symmetry": "Au", "relative_intensity": null, "raman_active": false, "kinetic_energy": "O 95%", "motion": "bends P₂O₇ groups"}, {"frequency_cm-1": 317, "symmetry": "B2u (∥ b)", "relative_intensity": 0, "raman_active": false, "kinetic_energy": "O 95%", "motion": "bends P₂O₇ groups"}, {"frequency_cm-1": 317, "symmetry": "B1u (∥ c)", "relative_intensity": 0, "raman_active": false, "kinetic_energy": "O 86%", "motion": "bends P₂O₇ groups"}, {"frequency_cm-1": 317, "symmetry": "B3g", "relative_intensity": null, "raman_active": true, "kinetic_energy": "O 95%", "motion": "bends P₂O₇ groups"}, {"frequency_cm-1": 317, "symmetry": "B1g", "relative_intensity": null, "raman_active": true, "kinetic_energy": "O 95%", "motion": "bends P₂O₇ groups"}, {"frequency_cm-1": 317, "symmetry": "B2g", "relative_intensity": null, "raman_active": true, "kinetic_energy": "O 82%, P 17%", "motion": "bends P₂O₇ groups"}, {"frequency_cm-1": 322, "symmetry": "B3u (∥ a)", "relative_intensity": 0, "raman_active": false, "kinetic_energy": "O 86%", "motion": "bends P₂O₇ groups"}, {"frequency_cm-1": 333, "symmetry": "B2g", "relative_intensity": null, "raman_active": true, "kinetic_energy": "O 93%", "motion": "bends P₂O₇ groups"}, {"frequency_cm-1": 335, "symmetry": "B3u (∥ a)", "relative_intensity": 0, "raman_active": false, "kinetic_energy": "O 88%", "motion": "bends P₂O₇ groups"}, {"frequency_cm-1": 338, "symmetry": "B1u (∥ c)", "relative_intensity": 0, "raman_active": false, "kinetic_energy": "O 85%", "motion": "bends P₂O₇ groups"}, {"frequency_cm-1": 338, "symmetry": "Ag", "relative_intensity": null, "raman_active": true, "kinetic_energy": "O 85%", "motion": "bends P₂O₇ groups"}, {"frequency_cm-1": 444, "symmetry": "Au", "relative_intensity": null, "raman_active": false, "kinetic_energy": "O 96%", "motion": "bends P₂O₇ groups"}, {"frequency_cm-1": 444, "symmetry": "B1g", "relative_intensity": null, "raman_active": true, "kinetic_energy": "O 96%", "motion": "bends P₂O₇ groups"}, {"frequency_cm-1": 445, "symmetry": "B2u (∥ b)", "relative_intensity": 0, "raman_active": false, "kinetic_energy": "O 96%", "motion": "bends P₂O₇ groups"}, {"frequency_cm-1": 445, "symmetry": "B3g", "relative_intensity": null, "raman_active": true, "kinetic_energy": "O 96%", "motion": "bends P₂O₇ groups"}, {"frequency_cm-1": 463, "symmetry": "Ag", "relative_intensity": null, "raman_active": true, "kinetic_energy": "O 86%", "motion": "bends P₂O₇ groups"}, {"frequency_cm-1": 465, "symmetry": "B1u (∥ c)", "relative_intensity": 1, "raman_active": false, "kinetic_energy": "O 86%", "motion": "bends P₂O₇ groups"}, {"frequency_cm-1": 469, "symmetry": "B2g", "relative_intensity": null, "raman_active": true, "kinetic_energy": "O 86%", "motion": "bends P₂O₇ groups"}, {"frequency_cm-1": 471, "symmetry": "B3u (∥ a)", "relative_intensity": 0, "raman_active": false, "kinetic_energy": "O 86%", "motion": "bends P₂O₇ groups"}, {"frequency_cm-1": 490, "symmetry": "B3u (∥ a)", "relative_intensity": 0, "raman_active": false, "kinetic_energy": "O 74%, P 26%", "motion": "bends P₂O₇ groups"}, {"frequency_cm-1": 492, "symmetry": "Ag", "relative_intensity": null, "raman_active": true, "kinetic_energy": "O 74%, P 25%", "motion": "bends P₂O₇ groups"}, {"frequency_cm-1": 492, "symmetry": "B2g", "relative_intensity": null, "raman_active": true, "kinetic_energy": "O 73%, P 26%", "motion": "bends P₂O₇ groups"}, {"frequency_cm-1": 496, "symmetry": "B1u (∥ c)", "relative_intensity": 0, "raman_active": false, "kinetic_energy": "O 73%, P 26%", "motion": "bends P₂O₇ groups"}, {"frequency_cm-1": 501, "symmetry": "Au", "relative_intensity": null, "raman_active": false, "kinetic_energy": "O 73%, P 27%", "motion": "bends P₂O₇ groups"}, {"frequency_cm-1": 501, "symmetry": "B1g", "relative_intensity": null, "raman_active": true, "kinetic_energy": "O 73%, P 27%", "motion": "bends P₂O₇ groups"}, {"frequency_cm-1": 501, "symmetry": "B2u (∥ b)", "relative_intensity": 0, "raman_active": false, "kinetic_energy": "O 73%, P 27%", "motion": "bends P₂O₇ groups"}, {"frequency_cm-1": 502, "symmetry": "B3g", "relative_intensity": null, "raman_active": true, "kinetic_energy": "O 73%, P 27%", "motion": "bends P₂O₇ groups"}, {"frequency_cm-1": 546, "symmetry": "B3g", "relative_intensity": null, "raman_active": true, "kinetic_energy": "O 76%, P 23%", "motion": "bends P₂O₇ groups"}, {"frequency_cm-1": 546, "symmetry": "B2u (∥ b)", "relative_intensity": 8, "raman_active": false, "kinetic_energy": "O 76%, P 23%", "motion": "bends P₂O₇ groups"}, {"frequency_cm-1": 546, "symmetry": "Au", "relative_intensity": null, "raman_active": false, "kinetic_energy": "O 77%, P 23%", "motion": "bends P₂O₇ groups"}, {"frequency_cm-1": 546, "symmetry": "B1g", "relative_intensity": null, "raman_active": true, "kinetic_energy": "O 77%, P 23%", "motion": "bends P₂O₇ groups"}, {"frequency_cm-1": 550, "symmetry": "B3u (∥ a)", "relative_intensity": 31, "raman_active": false, "kinetic_energy": "O 58%, P 41%", "motion": "bends P₂O₇ groups"}, {"frequency_cm-1": 550, "symmetry": "Ag", "relative_intensity": null, "raman_active": true, "kinetic_energy": "O 58%, P 40%", "motion": "bends P₂O₇ groups"}, {"frequency_cm-1": 564, "symmetry": "B1u (∥ c)", "relative_intensity": 0, "raman_active": false, "kinetic_energy": "O 62%, P 36%", "motion": "bends P₂O₇ groups"}, {"frequency_cm-1": 585, "symmetry": "B2g", "relative_intensity": null, "raman_active": true, "kinetic_energy": "O 70%, P 28%", "motion": "bends P₂O₇ groups"}, {"frequency_cm-1": 598, "symmetry": "B1u (∥ c)", "relative_intensity": 0, "raman_active": false, "kinetic_energy": "O 82%, P 18%", "motion": "bends P₂O₇ groups"}, {"frequency_cm-1": 599, "symmetry": "Ag", "relative_intensity": null, "raman_active": true, "kinetic_energy": "O 83%, P 17%", "motion": "bends P₂O₇ groups"}, {"frequency_cm-1": 601, "symmetry": "B3u (∥ a)", "relative_intensity": 0, "raman_active": false, "kinetic_energy": "O 82%, P 17%", "motion": "bends P₂O₇ groups"}, {"frequency_cm-1": 603, "symmetry": "B2g", "relative_intensity": null, "raman_active": true, "kinetic_energy": "O 79%, P 20%", "motion": "bends P₂O₇ groups"}, {"frequency_cm-1": 719, "symmetry": "B1u (∥ c)", "relative_intensity": 8, "raman_active": false, "kinetic_energy": "P 51%, O 49%", "motion": "stretches P–O symmetrically"}, {"frequency_cm-1": 720, "symmetry": "Ag", "relative_intensity": null, "raman_active": true, "kinetic_energy": "P 50%, O 50%", "motion": "stretches P–O symmetrically"}, {"frequency_cm-1": 721, "symmetry": "B2g", "relative_intensity": null, "raman_active": true, "kinetic_energy": "O 52%, P 47%", "motion": "stretches P–O symmetrically"}, {"frequency_cm-1": 722, "symmetry": "B3u (∥ a)", "relative_intensity": 0, "raman_active": false, "kinetic_energy": "O 52%, P 48%", "motion": "stretches P–O symmetrically"}, {"frequency_cm-1": 872, "symmetry": "Ag", "relative_intensity": null, "raman_active": true, "kinetic_energy": "O 82%, P 18%", "motion": "stretches P–O antisymmetrically"}, {"frequency_cm-1": 874, "symmetry": "B3u (∥ a)", "relative_intensity": 44, "raman_active": false, "kinetic_energy": "O 81%, P 19%", "motion": "stretches P–O antisymmetrically"}, {"frequency_cm-1": 881, "symmetry": "B1u (∥ c)", "relative_intensity": 2, "raman_active": false, "kinetic_energy": "O 80%, P 20%", "motion": "stretches P–O antisymmetrically"}, {"frequency_cm-1": 914, "symmetry": "B2g", "relative_intensity": null, "raman_active": true, "kinetic_energy": "O 78%, P 22%", "motion": "stretches P–O antisymmetrically"}, {"frequency_cm-1": 987, "symmetry": "Ag", "relative_intensity": null, "raman_active": true, "kinetic_energy": "O 98%", "motion": "stretches P–O symmetrically"}, {"frequency_cm-1": 987, "symmetry": "B1u (∥ c)", "relative_intensity": 0, "raman_active": false, "kinetic_energy": "O 98%", "motion": "stretches P–O symmetrically"}, {"frequency_cm-1": 988, "symmetry": "B2g", "relative_intensity": null, "raman_active": true, "kinetic_energy": "O 98%", "motion": "stretches P–O symmetrically"}, {"frequency_cm-1": 988, "symmetry": "B3u (∥ a)", "relative_intensity": 0, "raman_active": false, "kinetic_energy": "O 98%", "motion": "stretches P–O symmetrically"}, {"frequency_cm-1": 1034, "symmetry": "B3u (∥ a)", "relative_intensity": 2, "raman_active": false, "kinetic_energy": "O 82%, P 18%", "motion": "stretches P–O symmetrically"}, {"frequency_cm-1": 1036, "symmetry": "B2g", "relative_intensity": null, "raman_active": true, "kinetic_energy": "O 82%, P 18%", "motion": "stretches P–O symmetrically"}, {"frequency_cm-1": 1036, "symmetry": "Ag", "relative_intensity": null, "raman_active": true, "kinetic_energy": "O 83%, P 17%", "motion": "stretches P–O symmetrically"}, {"frequency_cm-1": 1037, "symmetry": "B1u (∥ c)", "relative_intensity": 6, "raman_active": false, "kinetic_energy": "O 83%, P 17%", "motion": "stretches P–O symmetrically"}, {"frequency_cm-1": 1066, "symmetry": "B2u (∥ b)", "relative_intensity": 0, "raman_active": false, "kinetic_energy": "O 55%, P 45%", "motion": "stretches P–O antisymmetrically"}, {"frequency_cm-1": 1066, "symmetry": "B3g", "relative_intensity": null, "raman_active": true, "kinetic_energy": "O 55%, P 45%", "motion": "stretches P–O antisymmetrically"}, {"frequency_cm-1": 1067, "symmetry": "Au", "relative_intensity": null, "raman_active": false, "kinetic_energy": "O 55%, P 45%", "motion": "stretches P–O antisymmetrically"}, {"frequency_cm-1": 1068, "symmetry": "B1g", "relative_intensity": null, "raman_active": true, "kinetic_energy": "O 55%, P 45%", "motion": "stretches P–O antisymmetrically"}, {"frequency_cm-1": 1089, "symmetry": "B2u (∥ b)", "relative_intensity": 100, "raman_active": false, "kinetic_energy": "O 56%, P 44%", "motion": "stretches P–O antisymmetrically"}, {"frequency_cm-1": 1089, "symmetry": "Au", "relative_intensity": null, "raman_active": false, "kinetic_energy": "O 56%, P 44%", "motion": "stretches P–O antisymmetrically"}, {"frequency_cm-1": 1090, "symmetry": "B1g", "relative_intensity": null, "raman_active": true, "kinetic_energy": "O 56%, P 44%", "motion": "stretches P–O antisymmetrically"}, {"frequency_cm-1": 1090, "symmetry": "B3g", "relative_intensity": null, "raman_active": true, "kinetic_energy": "O 56%, P 44%", "motion": "stretches P–O antisymmetrically"}, {"frequency_cm-1": 1110, "symmetry": "B1u (∥ c)", "relative_intensity": 45, "raman_active": false, "kinetic_energy": "O 57%, P 43%", "motion": "stretches P–O antisymmetrically"}, {"frequency_cm-1": 1110, "symmetry": "Ag", "relative_intensity": null, "raman_active": true, "kinetic_energy": "O 57%, P 43%", "motion": "stretches P–O antisymmetrically"}, {"frequency_cm-1": 1135, "symmetry": "B3u (∥ a)", "relative_intensity": 19, "raman_active": false, "kinetic_energy": "O 58%, P 42%", "motion": "stretches P–O antisymmetrically"}, {"frequency_cm-1": 1142, "symmetry": "B2g", "relative_intensity": null, "raman_active": true, "kinetic_energy": "O 57%, P 43%", "motion": "stretches P–O antisymmetrically"}, {"frequency_cm-1": 1173, "symmetry": "B1u (∥ c)", "relative_intensity": 27, "raman_active": false, "kinetic_energy": "O 56%, P 44%", "motion": "stretches P–O antisymmetrically"}, {"frequency_cm-1": 1174, "symmetry": "Ag", "relative_intensity": null, "raman_active": true, "kinetic_energy": "O 55%, P 45%", "motion": "stretches P–O antisymmetrically"}, {"frequency_cm-1": 1180, "symmetry": "B3u (∥ a)", "relative_intensity": 2, "raman_active": false, "kinetic_energy": "O 56%, P 44%", "motion": "stretches P–O antisymmetrically"}, {"frequency_cm-1": 1196, "symmetry": "B2g", "relative_intensity": null, "raman_active": true, "kinetic_energy": "O 56%, P 44%", "motion": "stretches P–O antisymmetrically"}]}, "ground_state": {"method": "r²SCAN", "program": "dft", "energy_above_hull_meV_per_atom": 0, "magnetic_order": "none"}, "notes_on_the_results": {"notes": ["The Born charges, as means over directions and each element's atoms, are 1.34 for Cs, 2.32 for Cd, 3.24 for P and −1.64 for O. A line's dipole needn't follow from the mean Born charges, since their principal values run from −2.84 to −1.05 for O.", "The lowest vibration at Γ, at 7 cm⁻¹, is too near zero to tell whether the crystal would distort."]}, "run_times": {"this_property": ["r²SCAN DFPT Γ-point phonons, permittivity and Born charges with their ground state (48 atoms, 12 k-points, further k-points of its own for the field's response): 4.3 min on 16 vCPUs (Intel Xeon)."]}}